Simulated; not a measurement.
{"formula": "CdSbP", "space_group": "C2", "property": "lattice thermal conductivity", "of": {"temperature_K": 600}, "method": {"name": "the phonons' Boltzmann equation with three-phonon, four-phonon and isotope scattering, and wave-like tunnelling between branches, on forces from r²SCAN+rVV10", "program": "The DFT code, phono3py 4.13 and FourPhonon 1.3, with our own scripts for the force constants", "known_error": "In our test of r²SCAN near 300 K on 7 crystals with such strongly damped phonons, it was typically a factor of 1.4 from the measured value, and mostly too low."}, "notes": ["Sb and P are ordered here on sites with like surroundings, over which a real sample may mix them at random. The conductivity is the ordered model's. Scattering by disorder is left out, so the disordered alloy's may be several times lower, above all where it mixes unlike masses.", "The conductivity is a mean over directions, for the perfect lattice as it is at 0 K, whether or not that survives to this temperature.", "The force constants were fitted to the forces in 244 randomly displaced supercells, with Born charges found by perturbation theory with r²SCAN.", "The strongest bonds set the cubic forces' share, which says little of a loosely held atom.", "The carriers' medians are weighted by the heat that each mode carries, and that of the free path needn't be the product of the other two. These medians follow whichever modes still carry the heat, so more scattering can raise them.", "Branches are counted from the lowest at each wavevector.", "The phonons' mesh has 2,310 wavevectors, and a listed mode's share of the heat is that of all its equivalent wavevectors together. The modes nearest Γ also stand for the longer waves that the mesh misses, so their shares, and those of the lowest frequencies, depend on the mesh. The four-phonon rates are sampled at random, so the lifetime and share of a mode that is scattered mostly that way can be far off.", "Tunnelling between branches is in the conductivity, and is left out of the shares of the heat and of the medians.", "An element's sites are numbered in the order in which the structure lists them.", "Wavevectors q are in the reciprocal axes of the conventional cell. After ≡ comes the shortest equivalent one.", "The values leave out spin–orbit coupling."], "caution": "Some of these results are doubtful; see the notes after them.", "structure": {"cell": {"a": 4.75, "b": 11.494, "c": 6.212, "beta": 111.72}, "sites": [["Cd", "2a", 0, 0, 0], ["Cd", "2b", 0, 0.3053, 0.5], ["Sb", "4c", 0.0273, 0.6653, 0.7815], ["P", "4c", 0.1934, 0.358, 0.1681]], "relaxed_in": "r²SCAN+rVV10", "starting_structure": "a calculated one from the Alexandria database"}, "values": {"conductivity_W_per_m_K": 1.2, "conductivity_by_axis_W_per_m_K": {"a": 1.6, "b": 1.0, "c": 1.2}, "principal_conductivities_W_per_m_K": [1.0, 1.1, 1.6], "isotopically_pure_conductivity_W_per_m_K": 1.2, "conductivity_in_100_nm_grains_W_per_m_K": 0.9, "conductivity_by_axis_within_one_100_nm_grain_W_per_m_K": {"a": 1.2, "b": 0.68, "c": 0.93}, "frequency_below_which_heat_is_carried_in_100_nm_grains_cm-1": {"50%": 36, "90%": 82}, "percent_of_heat_by_the_lowest_three_branches_in_100_nm_grains": 74, "lattice_thermal_diffusivity_mm2_per_s": 0.8, "isochoric_heat_capacity_MJ_per_m3_K": 1.55, "heat_carriers": {"median_free_path_nm": 27, "median_speed_km_per_s": 1.9, "median_lifetime_ps": 12, "percent_of_heat_capacity_that_carries_half_the_heat": 0.59}, "frequency_below_which_heat_is_carried_cm-1": {"50%": 27, "90%": 73}, "percent_of_heat_by_frequency_cm-1": {"0 to 20": 33, "20 to 30": 22, "30 to 40": 12, "40 to 50": 8, "50 to 60": 7, "60 to 70": 6, "70 to 80": 4, "80 to 90": 3, "90 to 100": 2, "over 100": 3}, "percent_of_heat_by_branch": {"1": 30, "2": 29, "3": 22, "4": 5, "5": 4, "6": 3, "7 to 18": 6}, "modes_that_carry_the_most_heat": [{"branch": 3, "at": "q = (0, 1/7, 0)", "equivalent_wavevectors": 2, "frequency_cm-1": 15, "speed_km_per_s": 3.6, "lifetime_ps": 90, "percent_of_heat": 3.6}, {"branch": 2, "at": "q = (1/15, 1/7, 0)", "equivalent_wavevectors": 4, "frequency_cm-1": 13, "speed_km_per_s": 2.0, "lifetime_ps": 93, "percent_of_heat": 2.3}, {"branch": 1, "at": "q = (0, 1/7, 1/11)", "equivalent_wavevectors": 4, "frequency_cm-1": 14, "speed_km_per_s": 2.2, "lifetime_ps": 69, "percent_of_heat": 2.2}, {"branch": 3, "at": "q = (1/15, 0, 0)", "equivalent_wavevectors": 2, "frequency_cm-1": 18, "speed_km_per_s": 3.4, "lifetime_ps": 48, "percent_of_heat": 2.1}, {"branch": 2, "at": "q = (0, 1/7, 1/11)", "equivalent_wavevectors": 4, "frequency_cm-1": 17, "speed_km_per_s": 2.9, "lifetime_ps": 37, "percent_of_heat": 2.0}, {"branch": 1, "at": "q = (1/15, 1/7, 0)", "equivalent_wavevectors": 4, "frequency_cm-1": 12, "speed_km_per_s": 2.0, "lifetime_ps": 72, "percent_of_heat": 1.8}, {"branch": 1, "at": "q = (1/15, 1/7, −1/11)", "equivalent_wavevectors": 4, "frequency_cm-1": 12, "speed_km_per_s": 1.7, "lifetime_ps": 98, "percent_of_heat": 1.7}, {"branch": 2, "at": "q = (0, 0, 1/11)", "equivalent_wavevectors": 2, "frequency_cm-1": 12, "speed_km_per_s": 2.4, "lifetime_ps": 76, "percent_of_heat": 1.6}], "heat_capacity_weighted_anharmonic_linewidth_percent_of_frequency": 5.2, "cubic_forces_at_classical_thermal_displacements_percent_of_harmonic": 27, "four_phonon_percent_of_heat_carrying_phonons_scattering": 17, "tunnelling_percent_of_conductivity": 8}, "ground_state": {"method": "r²SCAN+rVV10", "program": "dft", "energy_above_hull_meV_per_atom": 64, "magnetic_order": "none"}, "notes_on_the_results": {"notes": ["The direction of the lowest principal value lies along b.", "The conductivity would be 20% higher without four-phonon scattering, and unchanged in the relaxation-time approximation.", "Our own correction for the longest sound waves, which phono3py's mesh samples poorly, gives 11% of the conductivity.", "The grains' walls are taken to scatter every phonon. The conductivity in grains includes 0.10 W/(m K) of tunnelling, which was calculated again with the walls' scattering added to the modes' widths. The values by axis within one grain include tunnelling.", "Tunnelling isn't calculated again for the mean values without four-phonon scattering and with one isotope of each element, but is held at 0.10 W/(m K).", "By the fitted force constants, the lowest optical mode at Γ is 48 cm⁻¹, moving the atoms mostly along c, with 64% of its kinetic energy on Cd (63% on Cd1) and 32% on Sb; and the lowest mode of the waves that double the cell, at the zone-boundary point q = (1, 0, 0) ≡ (0, 1, 0), is 30 cm⁻¹, moving the atoms mostly along c, with 52% of its kinetic energy on Sb, 38% on Cd (19% on Cd2 and 19% on Cd1) and 10% on P. Under 40 cm⁻¹ the fit can be off by tens of cm⁻¹, and can hide a weak instability. A mode can be low because its atoms are heavy, so these shares needn't show which atom is held most loosely.", "At 600 K its phonons are strongly damped. Heat then also shifts their frequencies, which is left out, and can change the value by a third or more.", "A separate calculation of its harmonic spectrum, by frozen waves, found no imaginary mode at its own wavevectors.", "The remaining notes are on the crystal's structure and ground state.", "In r²SCAN+rVV10, a gap as narrow as this crystal's is often half the real one, or less."]}, "run_times": {"this_property": ["Drawing of randomly displaced supercells: 2 s on 4 vCPUs (AMD EPYC).", "r²SCAN+rVV10 single point, 81 runs: from 9 s (18 atoms, 12 k-points) to 1.9 min (30 atoms, 24 k-points) on 4 vCPUs, summing to 51 min.", "r²SCAN+rVV10 single point, 157 runs: from 6 s (18 atoms, 36 k-points) to 30 s (30 atoms, 30 k-points) on 16 vCPUs, summing to 37 min.", "r²SCAN+rVV10 single point, 10 runs (30 atoms): from 3 s (30 k-points) to 4 s (32 k-points) on one H100 GPU, summing to 33 s.", "r²SCAN DFPT permittivity and Born charges with their ground state (6 atoms, 160 k-points, 1,089-point k-mesh for the density and further k-points of its own for the field's response): 2.4 min on 16 vCPUs (Intel Xeon).", "phono3py and FourPhonon, phonon Boltzmann transport with three-phonon scattering and randomly sampled four-phonon processes, after a fit of force constants to given forces (6 atoms, 2,310 three-phonon q-points): 6.0 min on 16 vCPUs (Intel Xeon).", "Together these used 15 vCPU-hours and 33 s of an H100."]}}